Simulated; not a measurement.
{"series": "Loss of X from B(NMe2)X2 as a radical, in the gas", "what_changes": "the ligand X", "about": "These values are gathered from the members' own records, and the series may have further members that aren't given here. A pair of members is compared in the methods that have both. The methods disagree on it if two put it in opposite orders, each by more than any stated margin, and it's otherwise too close to tell if one is within that margin. Signs are counted likewise. A percentage is null where the mean size is within the margin. Agreement between methods doesn't show that they're right.", "quantities": [{"quantity": "the reaction's enthalpy at 298 K, in kJ/mol", "methods_and_checks": ["Single points, in Gaussian bases, on PBE0-D3(BJ) structures, with shared vibrational and spin–orbit terms. CCSD(T) is in a triple-zeta basis, with MP2's correction to quadruple zeta. A member may never have been made. The check that follows covers only the members that are marked as within it. On 36 measured main-group bond enthalpies (nearly all to H, halogens or alkyls, and none of them to Ga or In), ωB97M-V is off by a mean of 10 kJ/mol (3.1%), and passes the marks that were set beforehand."], "members": [{"member": "BH2(NMe2) (X = H)", "ωB97M-V": 450.3, "PBE0-D3(BJ)": 426.7, "r²SCAN-D4": 422.8, "ωB97M(2)": 446.3, "CCSD(T)": 444.2}, {"member": "BMe2(NMe2) (X = Me)", "ωB97M-V": 433.2, "PBE0-D3(BJ)": 413.0, "r²SCAN-D4": 390.5, "ωB97M(2)": 430.2, "CCSD(T)": 421.8}, {"member": "BCl2(NMe2) (X = Cl)", "ωB97M-V": 510.6, "PBE0-D3(BJ)": 493.4, "r²SCAN-D4": 485.9, "ωB97M(2)": 503.6, "CCSD(T)": 495.3}, {"member": "B(NH2)2(NMe2) (X = NH2, amido)", "ωB97M-V": 523.1, "PBE0-D3(BJ)": 498.8, "r²SCAN-D4": 481.8, "ωB97M(2)": 518.5, "CCSD(T)": 510.0}, {"member": "B(NMe2)(OH)2 (X = OH, hydroxo)", "ωB97M-V": 602.4, "PBE0-D3(BJ)": 578.7, "r²SCAN-D4": 571.0, "ωB97M(2)": 598.5, "CCSD(T)": 595.5}, {"member": "B(NMe2)(OiPr)2 (X = OiPr, isopropoxo)", "ωB97M-V": 542.1, "PBE0-D3(BJ)": 511.0, "r²SCAN-D4": 499.6, "ωB97M(2)": 538.5, "CCSD(T)": 540.3}], "agreement": {"margin": 4.0, "all methods": {"on_each_member's_sign": {"agree": 6, "disagree": 0}, "on_each_pair's_order": {"agree": 14, "disagree": 1}}, "PBE0-D3(BJ) against ωB97M-V": {"on_each_member's_sign": {"agree": 6, "disagree": 0}, "on_each_pair's_order": {"agree": 15, "disagree": 0}, "mean_difference": -23.4, "mean_absolute_difference_as_percent_of_the_mean_size": 4.6, "mean_absolute_difference_in_changes_between_members_as_percent_of_their_mean_size": 7.2}, "r²SCAN-D4 against ωB97M-V": {"on_each_member's_sign": {"agree": 6, "disagree": 0}, "on_each_pair's_order": {"agree": 14, "disagree": 1}, "mean_difference": -35.0, "mean_absolute_difference_as_percent_of_the_mean_size": 6.9, "mean_absolute_difference_in_changes_between_members_as_percent_of_their_mean_size": 12.8}, "ωB97M(2) against ωB97M-V": {"on_each_member's_sign": {"agree": 6, "disagree": 0}, "on_each_pair's_order": {"agree": 15, "disagree": 0}, "mean_difference": -4.35, "mean_absolute_difference_as_percent_of_the_mean_size": 0.9, "mean_absolute_difference_in_changes_between_members_as_percent_of_their_mean_size": 2.0}, "CCSD(T) against ωB97M-V": {"on_each_member's_sign": {"agree": 6, "disagree": 0}, "on_each_pair's_order": {"agree": 15, "disagree": 0}, "mean_difference": -9.1, "mean_absolute_difference_as_percent_of_the_mean_size": 1.8, "mean_absolute_difference_in_changes_between_members_as_percent_of_their_mean_size": 8.2}}}, {"quantity": "the length of the bond that breaks, in Å", "methods_and_checks": ["Relaxed in PBE0-D3(BJ), in the DFT code. On 33 measured gas-phase bond lengths, PBE0-D3(BJ) is off by a mean of 0.009 Å (0.5%), and passes the marks that were set beforehand."], "members": [{"member": "BH2(NMe2) (X = H)", "PBE0-D3(BJ)": 1.197}, {"member": "BMe2(NMe2) (X = Me)", "PBE0-D3(BJ)": 1.587}, {"member": "BCl2(NMe2) (X = Cl)", "PBE0-D3(BJ)": 1.769}, {"member": "B(NH2)2(NMe2) (X = NH2, amido)", "PBE0-D3(BJ)": 1.43}, {"member": "B(NMe2)(OH)2 (X = OH, hydroxo)", "PBE0-D3(BJ)": 1.38}, {"member": "B(NMe2)(OiPr)2 (X = OiPr, isopropoxo)", "PBE0-D3(BJ)": 1.38}]}]}